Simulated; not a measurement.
{"formula": "TaNb3Ru4", "space_group": "P4/mmm", "property": "surface energy and work function", "of": {"face": "(0 0 1)", "termination": "half a plane of Nb, with Ru at 1.58 Å beneath it as cut"}, "method": {"name": "r²SCAN on a slab", "program": "dft", "known_error": "In our r²SCAN tests, work functions were 0.2 eV too low on average and up to 0.7 (37 faces of 16 crystals), and five elements' mean surface energies within 21% of measurement; compounds' are untested."}, "notes": ["The surface stress is rough: in our test on one face of a metal, it went from 0.8 to 1.9 N/m with the mesh and the thickness.", "The cut leaves half of one plane on each side, and a face that ends in a whole plane can have very different values.", "The slab is bare and stoichiometric. A learned potential (PET-OMat) chose its cut and starting positions, from which r²SCAN relaxed it. A reconstruction may have been missed, and no other thickness was tried.", "The values leave out spin–orbit coupling."], "structure": {"cell": {"a": 3.047, "c": 13.658}, "sites": [["Ta", "1a", 0, 0, 0], ["Nb", "1b", 0, 0, 0.5], ["Nb", "2g", 0, 0, 0.25], ["Ru", "2h", 0.5, 0.5, 0.1151], ["Ru", "2h", 0.5, 0.5, 0.3842]], "relaxed_in": "r²SCAN", "starting_structure": "a calculated one from the Alexandria database", "slab": {"atoms": 16, "thickness_A": 13.7, "surface_cell": {"a": 4.31, "b": 4.31, "gamma": 90.0}}}, "values": {"surface_energy_J_per_m2": 2.63, "work_function_eV": 2.76, "tensile_surface_stress_averaged_over_directions_N_per_m": 2.6, "outer_atoms_move_out_from_slab_middle_A": {"Nb": -0.43}}, "ground_state": {"method": "r²SCAN", "program": "dft", "energy_above_hull_meV_per_atom": 61, "magnetic_order": "none"}, "notes_on_the_results": {"notes": ["The cut breaks 43.1 Nb–Ru (2.67 Å), 32.3 Nb–Nb (3.05 to 3.41 Å) and 10.8 Ru–Ru (3.16 Å) bonds per nm², for the two new faces together.", "Another cut of this face gives 2.78 J/m², as the mean of its two sides.", "Another cut of this face gives 2.61 J/m², as the mean of its two sides."]}, "run_times": {"this_property": ["The learned potential PET-OMat, first guess at the structure, which DFT may not use (8 atoms): 12 s on 4 vCPUs (AMD EPYC).", "The learned potential PET-OMat, screening and relaxations of candidate slabs, 3 runs (at most 112 atoms): from 30 s (1 face) to 3.4 min (15 faces) on 16 vCPUs, summing to 4.6 min.", "r²SCAN relaxation in a fixed cell, 5 runs (cell with vacuum): from 37 s (16 atoms, 81 k-points, 6 steps) to 5.2 min (40 atoms, 24 k-points, 7 steps) on 16 vCPUs (AMD EPYC), summing to 14 min.", "r²SCAN relaxation in a fixed cell (8 atoms, 144 k-points, cell with vacuum, 5 steps): 65 s on 4 vCPUs (AMD EPYC).", "r²SCAN single point, 5 runs: from 10 s (16 atoms, 845 k-points) to 90 s (32 atoms, 72 k-points, cell with vacuum) on 16 vCPUs, summing to 5.5 min.", "r²SCAN single point, 5 runs: from 21 s (8 atoms, 1,620 k-points) to 48 s (16 atoms, 169 k-points, cell with vacuum) on 4 vCPUs (AMD EPYC), summing to 2.8 min.", "Together these used 6.8 vCPU-hours.", "These runs were for 6 cuts of its faces together."]}}